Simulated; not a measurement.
{"formula": "YWB4", "space_group": "Pbam", "property": "spin–orbit splittings at the band edges", "method": {"name": "r²SCAN with spin–orbit coupling", "program": "dft", "known_error": "In our tests on 11 semiconductors with no atom heavier than tellurium, r²SCAN's split-off energies were typically 5% under the measured ones (in Carrier and Wei, arXiv:cond-mat/0403409), while its gaps are usually too narrow, and its spin splittings have had only one test against measurement (Sakano et al., arXiv:1205.3005)."}, "notes": ["The bands, and so the gap, were made self-consistent with spin–orbit coupling, with no atom moved.", "The crystal has an inversion, which with time reversal keeps every level twofold, so no band's spins are split.", "Coordinates of k are in the reciprocal axes of the conventional cell.", "The remaining notes are on the crystal's structure and ground state.", "In an intermetallic compound, boride, carbide or silicide of a transition metal, the gap in r²SCAN can be too wide as well as too narrow."], "values": {"r²SCAN_gap_without_the_coupling_eV": 0.29, "r²SCAN_gap_with_the_coupling_eV": 0.29, "valence_top_at": "near k = (0.46, 0, 0)", "conduction_bottom_at": "near k = (0.37, 0, 0.11)", "valence_spin_splitting_meV": 0, "valence_spin_splitting_coefficient_α_eV_Å": 0, "conduction_spin_splitting_meV": 0, "conduction_spin_splitting_coefficient_α_eV_Å": 0}, "structure": {"cell": {"a": 6.03, "b": 11.653, "c": 3.62}, "sites": [["Y", "4g", 0.1272, 0.1494, 0], ["W", "4g", 0.1297, 0.4161, 0], ["B", "4h", 0.024, 0.693, 0.5], ["B", "4h", 0.1136, 0.5472, 0.5], ["B", "4h", 0.1341, 0.9681, 0.5], ["B", "4h", 0.214, 0.8139, 0.5]], "relaxed_in": "r²SCAN", "starting_structure": "a calculated one from the Materials Project"}, "ground_state": {"method": "r²SCAN", "program": "dft", "energy_above_hull_meV_per_atom": 0, "magnetic_order": "none"}, "notes_on_the_results": {"notes": ["Without the coupling, neither edge is a threefold level that lies clear of the other bands, so no split-off energy is given."]}, "run_times": {"this_property": ["r²SCAN+SOC single point with band energies (24 atoms, 64 k-points, with a search for the band edges over many further k-points): 23 s on 16 vCPUs (AMD EPYC)."]}}